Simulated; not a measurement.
{"formula": "RaLaMgRuO6", "space_group": "I-4", "property": "Mössbauer parameters", "of": {"nucleus": "99Ru"}, "method": {"name": "r²SCAN", "program": "dft", "known_error": "In our tests its isomer shifts missed 11 measured ones by 0.06 mm/s on average, of a range of 1.9."}, "notes": ["The parameters are for atoms at rest. Velocities are for the γ ray of 89.4 keV. The coupling is eQVzz, for the excited level's tabulated quadrupole moment Q of +231 mb (Stone, IAEA, INDC(NDS)-0833, 2021).", "The hyperfine field rests on the calculated magnetic order, leaves out its orbital and dipolar parts, which can be as large, and isn't given as a value. In our tests on two oxides, with parallel spins, it was 0.9 and 2.9 times the measured one.", "The isomer shift is against Ru metal, from the density at the nucleus by a straight line that is fitted to the measured shifts of 11 sites. Four of those are complex ions, which we calculated in salts of our own choice. We haven't compared this nucleus's calculated couplings with measured ones.", "The gradients are those of the magnetic state, whose order, uneven filling of the orbitals or slight distortion can give a site a gradient or an asymmetry that the structure's symmetry forbids.", "The gradient at Ru depends on how its open d shell is filled, which spin–orbit coupling, left out here, can change. In our tests on four salts of Fe with nearly degenerate d orbitals, the splittings were mostly 1.6 to 3 times too large.", "The remaining notes are on the crystal's structure and ground state.", "Nearly all the compounds of Ra from which the hull is built are copies of like elements' compounds, so a missing competing phase is likelier than usual.", "The magnetic orders were compared without spin–orbit coupling, which is strong on Ru, and can change which is lowest.", "r²SCAN can choose the wrong magnetic order, or give one to a crystal that really has none."], "caution": "The crystal's structure or ground state is in some doubt; see the notes after the results.", "structure": {"cell": {"a": 5.648, "c": 8.133}, "sites": [["Ra", "2a", 0, 0, 0], ["La", "2b", 0, 0, 0.5], ["Mg", "2c", 0, 0.5, 0.25], ["Ru", "2d", 0, 0.5, 0.75], ["O", "4f", 0, 0.5, 0.5084], ["O", "8g", 0.2017, 0.2176, 0.7312]], "relaxed_in": "r²SCAN", "starting_structure": "a guess, made by putting other elements into another crystal's structure, with its cell estimated from like compounds, by learned potentials and a fit to DFT's volumes"}, "values": {"sites": {"Ru": {"isomer_shift_mm_per_s": 0.03, "quadrupole_coupling_mm_per_s": -0.06, "Vzz_1e21_V_per_m2": -0.77, "asymmetry": 0.12, "Vzz_axis": "along c (towards a neighbouring O)", "contact_hyperfine_field_T": null}}}, "ground_state": {"method": "r²SCAN", "program": "dft", "energy_above_hull_meV_per_atom": 48, "magnetic_order": "antiferromagnetic"}, "notes_on_the_results": {"notes": ["At Ru the calculation gives a contact hyperfine field of size 47.7 T.", "By Löwdin's projections, Ru's d orbitals hold 5.99 electrons, and dxy + dx²−y² − (dxz + dyz)/2 − dz² is −0.01, with z along the axis of Vzz. These counts move charge from anions to cations, so they compare only between sites with like neighbours, and to about 0.03 electron. A positive imbalance makes Vzz more positive, but uneven p orbitals, which aren't counted, often outweigh it.", "The remaining notes are on the crystal's structure and ground state.", "Without a U, the gap in r²SCAN of a compound with moments on an open d shell can be several times too narrow."]}, "run_times": {"this_property": ["r²SCAN single point with electric field gradients (20 atoms, 150 k-points, spin-polarised): 33 s on 16 vCPUs (Intel Xeon).", "r²SCAN single point (20 atoms, 150 k-points, spin-polarised): 51 s on 16 vCPUs (Intel Xeon).", "Together these used 22 vCPU-minutes."]}}